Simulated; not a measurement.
{"formula": "BaP10", "space_group": "Cmc2_1", "property": "refractive index and optical absorption", "method": {"name": "r²SCAN by independent particles, moved to HSE06's gap, without excitons, local fields, phonons or spin–orbit coupling", "program": "dft", "known_error": "In our tests on 54 crystals with direct gaps over 1.2 eV, it missed the refractive index measured below the gap by 3% on average, while Abbe numbers were about a quarter too high, and absorption near the edge was often only half the measured."}, "notes": ["The onsets share the error of HSE06's gap. In our tests on 150 semiconductors to which it gave 1 to 4 eV, HSE06 missed the measured gap by 0.3 eV on average, and was up to about 1 eV too narrow in ionic ones.", "Coordinates of k are in the reciprocal axes of the conventional cell.", "The remaining notes are on the crystal's structure and ground state.", "The gap in r²SCAN is typically 20 to 30% too narrow, by our tests."], "caution": "Some of these results are doubtful; see the notes after them.", "structure": {"cell": {"a": 6.486, "b": 12.86, "c": 12.123}, "sites": [["Ba", "4a", 0, 0.1869, 0], ["P", "4a", 0, 0.0682, 0.4482], ["P", "4a", 0, 0.0908, 0.726], ["P", "4a", 0, 0.1879, 0.5779], ["P", "4a", 0, 0.39, 0.4005], ["P", "4a", 0, 0.4087, 0.2234], ["P", "4a", 0, 0.4472, 0.9404], ["P", "8b", 0.2453, 0.3747, 0.8409], ["P", "8b", 0.2496, 0.0228, 0.1906]], "relaxed_in": "r²SCAN", "starting_structure": "a calculated one from the Materials Project"}, "values": {"refractive_index_at_long_wavelengths": 2.99, "electronic_permittivity": 8.94, "refractive_index_at_589_nm": 3.59, "refractive_index_at_589_nm_by_polarisation": {"along a": 3.51, "along b": 3.27, "along c": 3.96}, "birefringence_at_long_wavelengths": 0.256, "birefringence_at_589_nm": 0.692, "abbe_number": null, "onset_of_direct_absorption_at_1_per_μm_eV": 2.05, "onset_above_band_gap_eV": 0.11, "onset_of_direct_absorption_at_10_per_μm_eV": 2.64, "direct_absorption_at_589_nm_per_μm": 2.8, "efficiency_of_an_ideal_solar_cell_0.5_μm_thick_by_direct_absorption_percent": 20.2}, "ground_state": {"method": "r²SCAN", "program": "dft", "energy_above_hull_meV_per_atom": 0, "magnetic_order": "none"}, "notes_on_the_results": {"notes": ["Every transition is moved up by 0.47 eV, which makes the least direct gap 2.04 eV, as in HSE06. The band gap in HSE06 is 1.94 eV, and without phonons nothing is absorbed between the two.", "The transition across r²SCAN's least direct gap, at the zone-boundary point k = (0.5, 0.5, 0), is weak: its Kane energy 2|p|²/m is 0.48 eV, as a mean over polarisations (0.00 along a, 0.00 along b and 1.4 along c). The first transition at that point whose mean Kane energy is 1 eV or more lies 0.71 eV higher.", "Some polarisation reaches 1 per μm at 2.04 eV, and at 2.15 eV all of them do, a spread of 0.11 eV. By axis, it is first reached at 2.12 eV along a, 2.15 eV along b and 2.04 eV along c.", "Up to 9 eV, the mean ε₂, smoothed, has a peak of 15 at 5.6 eV.", "Light of 589 nm lies above the direct gap, so the index there is the real part of a complex one, which we haven't tested and which can change fast with the wavelength. The mean index rises by 0.2948 from 656 to 486 nm, for an Abbe number of 8.8, which doesn't count, since the crystal absorbs at or near those wavelengths.", "Sunlight (AM1.5G) offers 15.9 mA/cm² above the band gap of 1.94 eV, of which a film 500 nm thick on a mirror, with no reflection at its front, absorbs 13.4. With only the radiative loss of a perfect absorber with that gap, a film's efficiency would be 20.2%."]}, "run_times": {"this_property": ["HSE06 single point with band energies (22 atoms, 75 k-points, bands at 5 k-points): 3.2 min on 32 vCPUs (AMD EPYC).", "r²SCAN single point with independent-particle optics, 2 runs (22 atoms, 48 k-points): 51 s (1 k-point for the optics, 47 empty bands) and 6.7 min (104 empty bands) on 4 vCPUs.", "Together these used 2.2 vCPU-hours."]}}